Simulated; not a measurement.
{"formula": "MnB2", "space_group": "Pmmn", "property": "optical response and colour of a metal", "method": {"name": "r²SCAN", "program": "dft", "known_error": "In our tests on 21 metals, its reflectance near 633 nm missed the measured one by 4 percentage points in the median, but by 19 to 28 in copper, TiN and AuAl₂, and in an earlier test by 38 in VN."}, "notes": ["The spectrum is that of independent particles, without local fields or spin–orbit coupling. The free electrons' damping isn't calculated, but taken as 0.1 eV. The transitions between bands are smeared by 0.1 eV, and their lifetimes, which would smooth peaks and dips, are left out.", "A reflectance is a flat surface's at normal incidence, and the colour is that of its mirror reflection in daylight. They and ε are means over polarisations. The film is free-standing and has that mean ε, and the sunlight is AM1.5G. The sphere is far smaller than the wavelength, and a value for a range is a mean over photon energy.", "These are the figures of the magnetic order that is given, and can change much with that order. The plasma energy and colour can be far off if the moments are false. Its magnetic order, with its orbitals, has less symmetry than the structure, and so adds to any difference between polarisations. Domains, or warmth, would average that part out.", "The lowest plasmon is taken as the first energy at which ε₁ rises through zero with an ε₂ under 2, or under 5 if that zero is sharp.", "The remaining notes are on the crystal's structure and ground state.", "A non-collinear magnetic order, of which none was calculated, may be lower.", "r²SCAN can give a metal moments that are too large, or that the real one lacks, and can choose the wrong order."], "caution": "The crystal's structure or ground state is in some doubt; see the notes after the results.", "structure": {"origin_choice": 2, "cell": {"a": 2.833, "b": 4.321, "c": 3.828}, "sites": [["Mn", "2a", 0.25, 0.25, 0.1323], ["B", "4e", 0.25, 0.046, 0.6327]], "relaxed_in": "r²SCAN", "starting_structure": "a calculated one from the Alexandria database"}, "values": {"unscreened_plasma_energy_of_free_electrons_eV": 2.18, "polarisation_of_plasmon_and_onset": "along b", "lowest_plasmon_eV": null, "interband_onset_eV": null, "reflectance_percent": {"450 nm": 45, "550 nm": 45, "633 nm": 47, "650 nm": 47}, "permittivity_at_633_nm": {"ε1": 13, "ε2": 19}, "interband_ε2": {"0.5 eV": 29, "0.75 eV": 25, "1 eV": 19, "1.25 eV": 18, "1.5 eV": 17, "2 eV": 19, "3 eV": 18, "5 eV": 14}, "colour_CIELAB": {"L*": 73, "a*": 1, "b*": 0, "C*": 1}, "sunlight_absorbed_by_an_opaque_piece_percent": 53, "daylight_through_a_10_nm_film_percent": 23, "width_of_hyperbolic_range_eV": null, "absorption_of_a_small_sphere_in_water_um2_per_um3": {"400 to 700 nm": 8.9, "700 to 1350 nm": 4.6}, "mean_interband_ε2_from_800_to_2500_nm": 21}, "ground_state": {"method": "r²SCAN", "program": "dft", "energy_above_hull_meV_per_atom": 93, "magnetic_order": "antiferromagnetic"}, "notes_on_the_results": {"notes": ["The free electrons' plasma energy is 2.18 eV (2.0 along a, 2.3 along b and 2.2 along c). The plasmon is given for light polarised along b, where the crystal conducts best. That polarisation's ε₁ first rises through zero at 0.34 eV, but with an ε₂ of 48 that is too damped to count as a plasmon. That polarisation has no plasmon up to 24 eV.", "For light polarised along b, the ε₂ of the transitions between bands is already over 1 at 0.3 eV, the lowest energy that is looked at, so no onset is given.", "At 633 nm, by axis, ε is 11 + 14i along a, 10 + 13i along b and 19 + 31i along c. Depending on the polarisation, it reflects 43% along a, 41% along b and 56% along c, a contrast of 15 points.", "The absorption of a small sphere of it in water has no strong, clear peak between 0.5 and 5 eV, but rises to 35 μm² per μm³ by 5 eV. The sphere's plasmon needs ε₁ near −3.5 and a small ε₂.", "From 3.97 eV to 5.83 eV, ε₁ is negative for one polarisation and positive for another, and that is the widest of several such stretches. But to count as hyperbolic it has to be larger in size than ε₂ in both, and no such range is 0.05 eV wide. Within that stretch it comes nearest at 4.81 eV, where ε is 3.3 + 12i along a, 1.2 + 17i along b and −4.8 + 17i along c.", "The order of its spins splits polarisations that the structure makes alike, so its contrast between polarisations and any hyperbolic range may owe something to that order, and aren't given as values.", "The remaining notes are on the crystal's structure and ground state.", "Another structure of this formula, a measured one (COD 9015638) in space group P6/mmm, lies 89 meV per atom below the crystal."]}, "run_times": {"this_property": ["r²SCAN single point with independent-particle optics (12 atoms, 972 k-points, 55 empty bands, spin-polarised): 75 min on 16 vCPUs (AMD EPYC)."]}}